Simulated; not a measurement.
{"property": "capture of carriers at a defect's level", "host": "bixbyite Sc₂O₃", "formula": "Sc2O3", "space_group": "Ia-3", "defect": "Al on a site of Sc", "symbol": "Al_Sc", "level": "(+1/0)", "lies_on": "site 1 of Sc's 2 kinds (6 O at a mean 2.12 Å in the crystal)", "method": "Every value is calculated by DFT, and not measured, in our plane-wave PAW DFT code. Each is under its method's name: the screened hybrid HSE06; DD-r²SCAN, which is r²SCAN with a share of 1/ε∞ = 0.235 of unscreened exact exchange; the middle-range hybrid HISS; or plain r²SCAN, whose gap is too narrow. The cell has 160 sites, on r²SCAN's lattice, with one mean-value k-point and smooth cutoffs centred on 510 eV (HSE06 and HISS) and 540 eV (DD-r²SCAN and r²SCAN). Each charge's start came from a search of many sites, shapes and spins in r²SCAN and HSE06, on an earlier build. HSE06 relaxed those starts. To find two states that a downhill path joins, one charge's structure is then given the other charge and relaxed. Each method relaxed both states at those spins, and followed each along the line through the minima, with closed shells kept unpolarised. Lower electronic states were searched for at both minima's structures, and not at the other points. The points take a looser SCF tolerance than the default, which moved a test's energy by under 0.2 meV. Where the carrier leaves its orbital on the defect, the difference of the two curves is extended as a straight line. Levels have Kumagai and Oba's correction (Phys. Rev. B 89, 195205), and count from that method's own band edges. The ions beyond the cell are added, as a second vibration that a point charge displaces, to the relaxation energies, Huang–Rhys factors, light, barriers and cross-sections. Cross-sections follow Alkauskas, Yan and Van de Walle (Phys. Rev. B 90, 075202), on each method's anharmonic curves. All take HSE06's electron–phonon coupling with the bands within 26 meV of the edge, uncorrected for the cell's charge, and a point charge's Sommerfeld factor at HSE06's harmonic mean mass. That analysis is by our own code. There is no spin–orbit coupling, dispersion term, vibrational entropy or narrowing of the gap by vibrations.", "lab_check": {"result": "This kind missed most of the marks that were set before it was compared with measurements. Only its levels passed. The figures are HSE06's, mostly for Si, Ge and GaN, and no gate oxide or silicon nitride was checked.", "levels": "Passed in HSE06 and DD-r²SCAN, and missed in the other two. 55 of 57 were found, and missed by 0.13 eV on average (10% of the gap), and by up to 0.67. DD-r²SCAN's missed by 0.13, HISS's by 0.18 and r²SCAN's by 0.28. Differences within a host missed by 0.14 eV, which is 90% of their mean size, though those over 0.2 eV had the right sign in 93% of pairs. The only three in oxides (Ga₂O₃ and ZnO) were all about 0.4 eV too shallow (34 to 71% of their depth). HSE06's gaps of GaN and AlN are 8% too narrow, and the other hybrids' 5 to 16% too wide. Oxides' gaps may be further off.", "relaxation_energies": "Missed. 20 were too large by 0.17 eV on average (53% of the measured mean), as an offset and not a factor, and the other hybrids' were larger still. In GaN about 0.07 eV of that comes from how the measured ones are defined. Changes within a host were good to 28%, and those over 0.1 eV had the right sign in 96% of pairs. Ten phonon energies were 37% too low, largely as they leave out the ions beyond the cell.", "light": "Missed. All 16 energies were too low, by 0.45 eV on average (17%; DD-r²SCAN's missed by 12% and HISS's by 11%) and by up to 1.3 in ZnO, though changes over 0.2 eV within a host all had the right sign. Ten widths in GaN were within 11% on average, but their order was unreliable.", "cross_sections": "Missed badly. 30 of 44 got a value. The 16 that release under three times their relaxation energy were off by a median factor of 10, and by up to 10⁵. The other 14 were off by a median factor of about 6,000, and by up to 10¹⁰ or more, nearly all too low, as were all 7 at attractive centres.", "barriers": "Missed. The cross-sections' own had a value for only 11, which missed by 0.02 eV on average, or as much as their size. Of the 16 classical barriers on the curves, 8 were under 0.1 eV, and the rest were 0.12 to 2.3 eV. So a high barrier or a small cross-section here doesn't show that the real capture is slow."}, "known_error": "A random sample, of 69 levels of 25 defects, was repeated in HSE06 in a cell about twice as large, at one k-point. In gaps over 2 eV the levels moved by 0.3% of the gap on average, the relaxation energies by 1.5% of their mean and the barriers by 5% of theirs. In narrower gaps those were 1.3%, 7% and 27%, the last mostly in a few cases. Cross-sections typically moved under twofold, but at worst by over 10⁵ (in Ge). By the later, fuller set of those repeats, about one in nine distances between the minima, and one in seven Huang–Rhys factors, moved by 10% or more. Searching 26 crossings in all coordinates changed their barriers by about 20% of their mean, and lowered 5 by over 0.1 eV. In a small cell, VASP's HSE06 repeated 172 sums of the two relaxation energies to 0.3% of their mean in the wider gaps, and to 0.5% in the narrower. In one more it ended in another electronic state, and was 55% higher. A barrier that rests on an extended curve is rough. Searching 61 defects again, with three times the random moves, found a lower state at 7 of their 183 stable charges (4%).", "definitions": "Q is the mass-weighted distance along the straight line from the higher charge's minimum (x = 0) to the lower's (x = 1). A charge's relaxation energy is its energy at the other's structure above its own minimum. Its phonon energy is from the cell's curvature along Q about that minimum, and its Huang–Rhys factor counts the phonons in its relaxation. A barrier on the curves is the least classical energy at which the two states meet, with the carrier at its band's edge. Tunnelling or a crossing off the line can make a real activation energy far lower, and a repulsive centre's field adds to it. Marcus's is (released − λ)²/4λ, for the mean relaxation energy λ, where the two are within twofold. A capture is inverted if it releases more than the final charge's relaxation energy. Light's energies are vertical ones, between the level and that band's edge. They're given where they lie in the gap and both charges keep the carrier on the defect, and don't show that it glows. A width is at half height, for a Gaussian. It takes one vibration along the line for all those in the cell, and so is narrower than they would give wherever soft and stiff ones both take part. A cross-section is for direct capture by many phonons alone, into one final structure, and is the coefficient over √(3kT/m), with the density-of-states mass. It leaves out capture through excited or hydrogen-like states, other vibrations, Auger capture and light, so a real one can be far larger. The carrier is taken to be in its band, though many oxides trap holes by themselves. A host's atom between the sites, with an empty site beside it, has sometimes just swung aside by about 1 Å, with its bonds whole. A small v is a vacancy.", "notes_with_values_in_HSE06_unless_they_name_another_method": ["Some of these results are doubtful; see the notes after them."], "band_gap_eV": {"HSE06": 5.71, "DD-r²SCAN": 6.71, "HISS": 6.65, "r²SCAN": 4.44}, "level_above_valence_band_eV": {"HSE06": 0.36, "DD-r²SCAN": 0.9, "HISS": 0.84}, "distance_between_the_minima_u½Å": {"HSE06": 2.09, "DD-r²SCAN": 2.17, "HISS": 2.22}, "longest_move_of_an_atom_Å": {"HSE06": 0.19, "DD-r²SCAN": 0.21, "HISS": 0.22}, "part_of_each_relaxation_energy_from_ions_beyond_the_cell_eV": 0.29, "states": [{"charge": 1, "net_spin_μB": 1, "structure_in_HSE06": "One Al lies on a 6-fold site of Sc, with 6 O at 1.89 to 2.00 Å.", "relaxation_is_a_rough_one_from_an_extended_curve_in": "HSE06, DD-r²SCAN and HISS", "relaxation_energy_eV": {"HSE06": 1.09, "DD-r²SCAN": 1.17, "HISS": 1.39}, "phonon_energy_meV": {"HSE06": 40, "DD-r²SCAN": 43, "HISS": 45}, "Huang_Rhys_factor": {"HSE06": 23.0, "DD-r²SCAN": 24.0, "HISS": 28.0}}, {"charge": 0, "net_spin_μB": 0, "structure_in_HSE06": "One Al lies on a 6-fold site of Sc, with 6 O at 1.98 Å.", "relaxation_energy_eV": {"HSE06": 1.41, "DD-r²SCAN": 1.54, "HISS": 1.64}, "phonon_energy_meV": {"HSE06": 49, "DD-r²SCAN": 51, "HISS": 52}, "Huang_Rhys_factor": {"HSE06": 26.0, "DD-r²SCAN": 28.0, "HISS": 30.0}}], "electron_capture": {"reaction": "Al_Sc(+1) + e⁻ → Al_Sc(0)", "centre": "attractive", "energy_released_eV": {"HSE06": 5.35, "DD-r²SCAN": 5.81, "HISS": 5.81}, "barrier_on_the_curves_eV": {"HSE06": "over 2.5", "DD-r²SCAN": "over 2.5", "HISS": "over 2.5"}, "Marcus's_barrier_eV": {"HSE06": "over 2.5", "DD-r²SCAN": "over 2.5", "HISS": "over 2.5"}, "emitted_light_eV": {"HSE06": 3.94, "DD-r²SCAN": 4.27, "HISS": 4.17}, "its_width_at_0_K_eV": {"HSE06": 0.66, "DD-r²SCAN": 0.68, "HISS": 0.69}, "doubts_on_the_cross_section": "In HSE06 the capture releases over three times its relaxation energy, where one vibration gives far too little, and other routes usually take over. An attractive centre often captures much faster through its hydrogen-like states.", "direct_multiphonon_cross_section_at_300_K_cm²": {"HSE06": "under 1e-24", "DD-r²SCAN": "under 1e-24", "HISS": "under 1e-24"}, "in_HSE06": {"coupling_eV_per_u½Å": 0.0053, "coupling_taken_at": "Al_Sc(+1)", "Sommerfeld_factor_at_300_K": 11.0}}, "hole_capture": {"reaction": "Al_Sc(0) + h⁺ → Al_Sc(+1)", "centre": "neutral", "energy_released_eV": {"HSE06": 0.36, "DD-r²SCAN": 0.9, "HISS": 0.84}, "barrier_rests_on_an_extended_curve_in": "HSE06, DD-r²SCAN and HISS", "barrier_on_the_curves_eV": {"DD-r²SCAN": 0.02, "HISS": 0.07}, "Marcus's_barrier_eV": {"HSE06": 0.16, "DD-r²SCAN": 0.04, "HISS": 0.08}, "absorbed_light_that_frees_the_carrier_eV": {"HSE06": 1.77, "DD-r²SCAN": 2.44, "HISS": 2.48}, "doubts_on_the_cross_section": "A value over 6.2e-15 cm² passes what s-wave scattering allows at 300 K, so it only shows that the capture is very fast.", "direct_multiphonon_cross_section_at_300_K_cm²": {"HSE06": 2.4e-16, "DD-r²SCAN": 1.8e-14, "HISS": 3.4e-15}, "its_range_among_the_hybrids_in_decades": 1.9, "in_HSE06": {"coupling_eV_per_u½Å": 0.035, "coupling_taken_at": "Al_Sc(+1)", "Sommerfeld_factor_at_300_K": 1.0, "coefficient_at_300_K_cm³_per_s": 1.1e-09, "cross_section_cm²": {"150 K": 8.5e-17, "450 K": 5.2e-16}, "its_activation_energy_near_300_K_eV": 0.05}}, "agreement_between_methods": {"the_level_lies": {"in the gap's lower half": "HSE06, DD-r²SCAN and HISS"}, "the_lower_barrier_on_the_curves_is": {"the hole's": "HSE06, DD-r²SCAN and HISS"}, "the_electron's_capture_is": {"inverted": "HSE06, DD-r²SCAN and HISS"}, "the_hole's_capture_is": {"not inverted": "HSE06, DD-r²SCAN and HISS"}, "range_of_λ_among_the_hybrids_as_percent_of_its_mean": 19}, "atoms_in_HSE06": {"orbital_that_takes_the_carrier": "By Löwdin's projections at x = 0.5 and one k-point, which can make like atoms differ, it has 50% on O5 (mostly p), 11% on O3 (mostly p) and 11% on O7 (mostly p), and 5% on the half of the atoms that is furthest from the defect.", "bonds_and_near_distances_that_change_most_Å_from_+1_to_0": ["Sc2–O5 2.459 → 2.150", "Sc1–O5 2.295 → 2.151", "O3–Sc3 2.224 → 2.101", "O8–Sc2 1.999 → 2.115", "Sc4–O5 2.198 → 2.101", "O7–Sc5 2.246 → 2.151"], "columns": "atom | place at x = 0, in Å from the defect's middle | move to x = 1, in Å | moments at x = 0 and 1, in μB | Bader charges likewise", "nearest_atoms": ["Al1 | 0.00 0.00 0.00 | -0.07 0.04 -0.08 | 0.01 0.00 | 2.58 2.58", "O1 | 0.77 -1.27 1.17 | -0.01 0.01 -0.01 | 0.00 0.00 | -1.52 -1.50", "O2 | 1.24 1.26 0.78 | -0.02 0.02 -0.03 | 0.01 0.00 | -1.50 -1.50", "O3 | -1.35 -1.07 -0.95 | -0.01 -0.14 0.03 | 0.11 0.00 | -1.45 -1.50", "O4 | 1.20 -0.80 -1.36 | -0.02 0.00 -0.02 | 0.00 0.00 | -1.50 -1.50", "O5 | -0.74 1.38 -1.24 | -0.16 -0.05 -0.09 | 0.68 0.00 | -1.02 -1.50", "O6 | -1.31 0.87 1.23 | 0.00 -0.01 -0.02 | 0.00 0.00 | -1.50 -1.50", "Sc1 | -2.55 2.12 -0.03 | 0.06 -0.02 -0.07 | 0.00 0.00 | 2.14 2.14", "Sc2 | -2.22 -0.03 -2.60 | 0.09 0.05 0.10 | 0.01 0.00 | 2.13 2.14", "Sc3 | -2.52 -2.74 -0.06 | 0.01 -0.02 -0.01 | 0.01 0.00 | 2.15 2.14", "O7 | 0.80 3.49 -1.38 | 0.07 0.08 0.00 | 0.10 0.00 | -1.38 -1.43", "Sc4 | -0.02 2.51 -2.98 | -0.04 -0.04 0.10 | 0.00 0.00 | 2.13 2.14", "O8 | -3.70 -0.92 -3.61 | 0.02 0.01 0.01 | 0.01 0.00 | -1.42 -1.43", "Sc5 | 2.04 4.96 -2.55 | 0.00 0.00 0.01 | 0.00 0.00 | 2.14 2.14"]}, "curves_in_HSE06": {"columns": "x | Q in u½Å | the cell's energy in eV above its own minimum, of Al_Sc(+1) | of Al_Sc(0). Brackets mark a point that the curve leaves out, as one charge's electrons are changing their state there or before it, and a dash one that wasn't obtained.", "points": ["-1.67 | -3.50 | 2.606 | 7.090", "-1.24 | -2.59 | 1.404 | 5.098", "-0.82 | -1.72 | 0.607 | 3.470", "-0.42 | -0.88 | 0.155 | 2.177", "0.00 | 0.00 | 0.000 | 1.122", "0.25 | 0.52 | 0.051 | 0.648", "0.50 | 1.05 | 0.189 | 0.296", "0.75 | 1.57 | (0.352) | 0.076", "1.00 | 2.09 | (0.390) | 0.000", "1.34 | 2.81 | (0.539) | 0.155", "1.66 | 3.48 | (0.988) | 0.622", "1.98 | 4.13 | (1.773) | 1.427", "2.28 | 4.78 | (2.959) | 2.635"]}, "host_crystal": {"primitive_cell_Å": ["4.9169 4.9169 4.9169", "4.9169 -4.9169 -4.9169", "-4.9169 4.9169 -4.9169"], "supercell_matrix": [[1, 2, 1], [-2, -1, -1], [-1, 0, 1]], "nearest_image_Å": 13.9, "means_over_directions_in_r²SCAN": {"optical_permittivity": 4.26, "static_permittivity": 15.6, "mean_longitudinal_optical_phonon_meV": 87}, "masses_of_one_band_and_valley_in_HSE06": {"electron": {"density_of_states": 1.1, "harmonic_mean": 1.1}, "hole": {"density_of_states": 6.8, "harmonic_mean": 1.6}}}, "notes_on_the_results": {"notes_with_values_in_HSE06_unless_they_name_another_method": ["This Al_Sc(+1) lies 0.13 eV above the lowest that was found at that charge, which lies on site 2 of Sc's 2 kinds (6 O at a mean 2.12 Å in the crystal). The level between the two charges' lowest states, which needs a change of site, is at 0.50 eV from the valence band's edge.", "In r²SCAN a carrier spread over the cell on relaxing, so there are no values.", "With no defect, this host traps two holes in HSE06 as an O–O bond, and this level is little deeper than that, if at all. "]}, "run_times": ["HSE06 relaxation and search for lower electronic states in our DFT code, 4 runs (160 atoms): 25 to 66 s each on one H100.", "HSE06 in our DFT code: both charges' relaxations, the points of both curves, and the searches for lower electronic states (160 atoms): 242 s on one H100.", "HSE06 relaxation of the perfect supercell, and band edges in the primitive cell, in our DFT code (160 atoms): 14 s on one H100.", "HSE06 electron–phonon couplings with the band edges in our DFT code (160 atoms): 120 s on one H100.", "DD-r²SCAN in our DFT code: both charges' relaxations, the points of both curves, and the searches for lower electronic states (160 atoms): 315 s on one H100.", "DD-r²SCAN relaxation of the perfect supercell, and band edges in the primitive cell, in our DFT code (160 atoms): 17 s on one H100.", "HISS in our DFT code: both charges' relaxations, the points of both curves, and the searches for lower electronic states (160 atoms): 290 s on one H100.", "HISS relaxation of the perfect supercell, and band edges in the primitive cell, in our DFT code (160 atoms): 27 s on one H100.", "r²SCAN in our DFT code: both charges' relaxations, the points of both curves, and the searches for lower electronic states (160 atoms): 1,021 s on 32 vCPUs (AMD EPYC 9755).", "r²SCAN relaxation of the perfect supercell, and band edges in the primitive cell, in our DFT code (160 atoms): 42 s on 32 vCPUs (AMD EPYC)."]}